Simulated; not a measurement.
{"property": "core-level binding energies and their shifts (XPS)", "surface": "hydroxylated anatase TiO₂(001), with 4.7 terminal OH per nm²", "species": "What this step leaves on the surface.", "step": "Later ligand exchange, on hydroxylated anatase TiO₂(001), with 4.7 terminal OH per nm²: first TiCl₄ binds at O–H and loses Cl as HCl; and in this step the grafted group loses Cl as HCl to another O–H", "equation": "O–H* + O–TiCl₃* → (O)₂TiCl₂* + HCl", "notation": "A star marks what is bound to the surface. The atoms before a grafted atom count the surface's hydrogens that its ligands have taken, and it may be bonded to more.", "molecules": ["TiCl₄, titanium tetrachloride", "HCl, hydrogen chloride"], "series": ["Core levels after a step on several surfaces: first TiCl₄ binds at X–H and loses Cl as HCl; and in this step the grafted group loses Cl as HCl to another X–H, changing the surface", "Core levels after a step on hydroxylated anatase TiO₂(001), with 4.7 terminal OH per nm²: first TiL₄ binds at O–H and loses L as HL; and in this step the grafted group loses L as HL to another O–H, changing the ligand L", "Core levels after a step on hydroxylated anatase TiO₂(001), with 4.7 terminal OH per nm²: TiCl₄ loses one Cl after another, the first as it arrives from the gas, changing the number of ligands already lost"], "slab": "The slab was cut from the bulk crystal, with 4 trilayers, of which the lowest 2 are held. Split water has opened every third row of its Ti–O–Ti bridges, at places that were sought with the learned potential PET-MAD and ranked in r²SCAN+rVV10. Its back has the same ending, which is held too. Here its cell has 78 O, 37 Ti, 10 H and 2 Cl in all, on 1.28 nm², which makes 0.78 of the added species per nm². The spacing of the opened rows is this cell's, and the slab leaves out the real clean face's reconstruction. One OH in six gives no hydrogen bond.", "definition": "A binding energy is the energy that takes one electron out of that atom's core shell, with the other electrons relaxed and the nuclei held, as in the main line of an X-ray photoelectron spectrum (XPS). It counts from the clean face's vacuum level, with the substrate's own lines held where they are on the clean face, as spectra are aligned in practice. A measured spectrum counts from the sample's Fermi level, and so lies several eV lower, so it's the distances between the lines here, the substrate's included, that compare with one. A shift is this line less the other, so that a positive one is a higher binding energy. Its initial-state part is the change in the depth of the shell's Kohn–Sham level without a hole, and its final-state part is the rest, which is negative where the hole is better screened. Satellites, multiplets and vibrations are left out.", "method": "Plane-wave PAW DFT in VASP 6.6.1, in r²SCAN, HSE06 and PBEsol, all on that one structure, with a cutoff of 450 eV, real-space projectors, Gaussian smearing of 0.05 eV, a shifted 2×2 mesh, and the Coulomb kernel cut off across the vacuum. The PAW files are O, Ti_sv, H and Cl_GW. Each energy is the difference of two self-consistent total energies, with and without the hole (ΔSCF). The hole is spherical and has no spin, and the rest of the core is frozen. The runs have no spin. The electron leaves the slab. Our own classical correction turns the thin slab, with a hole in every cell, into a thick solid with one hole. It treats the hole as a charge in a layered dielectric (after Komsa and Pasquarello, Phys. Rev. Lett. 110, 095505, 2013), whose permittivity is the slab's own answer to a field in r²SCAN. With a hole the bands' fillings are held, with few or no empty bands, so VASP's warnings of too few bands and of their order are expected. The energy is minimised until a step gains under 3 meV, or for at most 16 steps (twice, if those still gain over 30), in PBEsol from the ground state's orbitals, and then in each other functional from the last one's. That aims at the state which grows out of the ground state, though where the hole pulls an empty level down, electrons can drift into it. HSE06 took one point of that mesh, plus r²SCAN's change from there to the whole mesh. Charges are Bader's, from critic2, and count the hole's own. They're only a rough guide to a shift, since a hole makes its atom's basin swell, and the border between two atoms of one element moves easily. So a species' gain of Bader electrons overstates what the hole draws from the slab, most of all where its atom is bonded to the surface. A bond here is a distance within about 0.4 Å of the sum of two covalent radii.", "scale": "The calculation gives only differences, so each functional is made to match one measured line of each element, which no shift depends on: Ti 2p3/2 at 453.8 eV from the Fermi level in titanium (as given by the X-Ray Data Booklet), with HSE06 made to match r²SCAN on TiCl4 gas instead; Cl 2p3/2 at 207.39 eV in HCl gas (as given by Beach, 1985); O 1s at 539.9 eV in H2O gas (as given by Ozaki et al., 2016). ", "known_errors": "Our lab check was on OH, water and small molecules on oxides, half of them on TiO₂. r²SCAN missed 14 measured shifts between two lines of one element in one sample by 0.30 eV on average, or 11% of their mean size (HSE06 by 0.31 eV and PBEsol by 0.29 eV), and by 1.1 at most, and had the right sign in 14 of the 14 of 0.2 eV or more. It missed 4 distances between lines of unlike elements by 0.34 eV on average, or 0.16% (HSE06 by 0.26 eV and PBEsol by 0.53 eV), and by 0.5 at most. That met our own marks. It had no case like this one, with such a species on this sort of substrate, so these values' errors may be larger. A transition metal's own line in a compound is less sure: r²SCAN missed 6 measured shifts of Ti, Cr, Fe and Co between gases by 0.45 eV on average, or 18% (HSE06 by 0.30 eV). The scale of Ti is set in a metallic crystal, and carries over to other materials less well. On such scales r²SCAN's binding energies of gases were off from measurements by -0.1 to +0.1 eV for Sn, -1.2 to -0.3 eV for Ti, -1.1 to -0.3 eV for Cr, +0.3 to +0.4 eV for Fe and +0.2 to +0.9 eV for Co (at most 0.3%), and no other element was tested. A distance between such a line and another element's has that error too, and shifts between like compounds should be surer. On the molecules by which we chose the PAW files, r²SCAN's shifts differed on average from those of all-electron PySCF, whose whole core relaxes, by 0.09 eV for Ti (3%; 3 molecules; 0.10 eV in the final-state part alone), 0.09 eV for Cl (3%; 7 molecules; 0.03 eV in the final-state part alone) and 0.03 eV for O (2%; 8 molecules; 0.05 eV in the final-state part alone). In tests on a few insulators and semiconductors, a line moved by 0.03 eV on average and 0.16 at most with the holes twice as far apart, at the same coverage (21 holes, in PBEsol); by 0.03 eV on average and 0.10 at most with a thicker slab (9 holes, in PBEsol); by 0.01 eV on average and 0.08 at most with a finer k-mesh (15 holes, in PBEsol); by 0.03 eV on average and 0.13 at most with a cutoff of 600 eV and exact projectors (9 holes, in r²SCAN). Between our thin slabs of one compound, the distance of the substrate's own lines from each other varies by up to about 0.4 eV (0.7 in SrTiO₃). No shift of a surface species from a free molecule was checked against measurements, and such a one also has the error of the face's vacuum level. The lines are for this coverage, and include the field of the species in the other cells. In three PBEsol tests outside metals, a quarter of the coverage moved a line by 0.14 to 0.37 eV, or 14 to 27% of the species' change to the vacuum level. A line also depends on its structure: bonds 0.02 Å shorter moved one molecule's Hf 4f by 0.22 eV.", "substrate": {"about": "Its own lines are of a hole on one atom near the clean slab's middle, which is only 5 Å under its outermost atoms, moved by their initial-state shifts to the mean of that element's atoms there.", "binding_energy_eV": {"Ti 2p3/2": {"r²SCAN": 463.5, "HSE06": 463.84, "PBEsol": 463.03}, "O 1s": {"r²SCAN": 535.65, "HSE06": 535.76, "PBEsol": 535.69}}, "standard_deviation_of_those_atoms'_levels_in_r²SCAN_eV": {"Ti": 0.06, "O": 0.12}, "electronic_permittivity_in_the_slab's_middle_in_r²SCAN": 5.7, "change_of_the_vacuum_level_from_the_clean_face's_in_r²SCAN_eV": 0.25}, "lines": [{"line": "Ti 2p3/2", "atom": "Ti1", "which_is": "Ti in Cl2Ti, bonded to 2 Cl, and to 2 O of the surface", "atoms_like_it_with_itself": 1, "bond_lengths_ang": {"Cl": [2.22, 2.22], "surface O": [1.76, 1.76]}, "height_over_the_clean_face's_outermost_heavy_atom_ang": 1.1, "binding_energy_eV": {"r²SCAN": 463.13, "HSE06": 463.27, "PBEsol": 462.72}, "shifts": [{"from": "the substrate's own line", "eV": {"r²SCAN": -0.37, "HSE06": -0.57, "PBEsol": -0.31}, "initial-state_part_in_r²SCAN_eV": -0.77, "final-state_part_in_r²SCAN_eV": 0.4}, {"from": "free TiCl4's Ti bonded to 4 Cl", "eV": {"r²SCAN": -1.82, "HSE06": -1.69, "PBEsol": -1.83}, "initial-state_part_in_r²SCAN_eV": -0.71, "final-state_part_in_r²SCAN_eV": -1.11}], "in_r²SCAN": {"bader_charge_without_and_with_the_hole_e": [2.13, 1.91], "species'_gain_of_bader_electrons_with_the_hole": 0.68, "correction_for_the_hole's_images_already_included_eV": 2.69}}, {"line": "Cl 2p3/2", "atom": "Cl2", "which_is": "Cl in Cl2Ti, bonded to Ti", "atoms_like_it_with_itself": 2, "bond_lengths_ang": {"Ti": [2.22]}, "hydrogen_bonds": ["accepted from O, 2.50 Å from the H"], "height_over_the_clean_face's_outermost_heavy_atom_ang": 2.4, "binding_energy_eV": {"r²SCAN": 204.43, "HSE06": 204.5, "PBEsol": 204.42}, "shifts": [{"from": "free TiCl4's Cl bonded to Ti", "eV": {"r²SCAN": -1.6, "HSE06": -1.56, "PBEsol": -1.61}, "initial-state_part_in_r²SCAN_eV": -0.56, "final-state_part_in_r²SCAN_eV": -1.04}], "in_r²SCAN": {"bader_charge_without_and_with_the_hole_e": [-0.57, 0.1], "species'_gain_of_bader_electrons_with_the_hole": 0.27, "correction_for_the_hole's_images_already_included_eV": 2.88}}, {"line": "O 1s", "atom": "O3", "which_is": "surface O bonded to Ti, and to Ti of the species", "atoms_like_it_with_itself": 2, "bond_lengths_ang": {"Ti": [1.82], "species Ti": [1.76]}, "height_over_the_clean_face's_outermost_heavy_atom_ang": 0.0, "binding_energy_eV": {"r²SCAN": 536.06, "HSE06": 536.1, "PBEsol": 536.1}, "shifts": [{"from": "the substrate's own line", "eV": {"r²SCAN": 0.41, "HSE06": 0.35, "PBEsol": 0.41}, "initial-state_part_in_r²SCAN_eV": 0.08, "final-state_part_in_r²SCAN_eV": 0.33}], "in_r²SCAN": {"bader_charge_without_and_with_the_hole_e": [-1.07, -0.68], "range_of_the_like_atoms'_initial-state_shifts_from_this_one_eV": [0.0, 0.07], "correction_for_the_hole's_images_already_included_eV": 2.59}}], "agreement_of_the_functionals": {"shifts_whose_sign_they_agree_on": 4, "shifts_whose_sign_they_disagree_on": 0, "their_mean_span": "0.13 eV, or 12% of the shifts' mean size"}, "clean_face's_top_atoms'_binding_energies_in_r²SCAN_eV": ["O bonded to H and Ti, 0.1 Å deep: 536.17", "O bonded to H and Ti, 0.1 Å deep: 536.97", "Ti bonded to 5 O, 1.7 Å deep: 463.21", "O bonded to 2 Ti, 0.9 Å deep: 535.73", "O bonded to 3 Ti, 1.9 Å deep: 535.79", "O bonded to 3 Ti, 3.5 Å deep: 535.63"], "structure": {"about": "In Å, with z along the outward normal. The atoms with lines are numbered, and the rest of the species and the slab's nearest atoms follow.", "cell_ang": [[11.325, 0.0, 0.0], [0.0, 11.325, 0.0], [0.0, 0.0, 24.0]], "atoms": ["Ti1 0.00 0.00 0.00", "Cl2 1.83 0.08 1.26", "O3 0.00 -1.37 -1.11", "Cl -1.83 0.08 1.26", "O 0.00 1.39 -1.07", "Ti 0.00 -2.35 -2.65", "H -3.21 1.44 -0.32", "H 3.21 1.44 -0.32", "O 0.00 -4.03 -2.05", "O -1.87 -2.14 -3.10", "O 1.87 -2.14 -3.10", "H 3.86 -0.29 -1.13", "H -3.87 -0.29 -1.13", "O 3.76 1.27 -1.10", "O -3.77 1.27 -1.10", "O 3.83 -1.28 -1.26", "O -3.83 -1.28 -1.26", "Ti 0.00 2.33 -2.64", "O 0.00 -1.91 -4.62"]}, "run_times": ["the ground state of a slab in VASP, in PBEsol and then r²SCAN, with its answer to a field (127 atoms): 969 s on 16 vCPUs (AMD EPYC).", "the ground state of a slab in VASP, in PBEsol and then r²SCAN and then HSE06 (127 atoms): 3,192 s on 16 vCPUs (AMD EPYC).", "a core hole of a slab in VASP, in PBEsol and then r²SCAN, 3 runs (127 atoms): 806 to 907 s each on 16 vCPUs (AMD EPYC, Intel Xeon).", "a core hole of a slab in VASP, in PBEsol and then r²SCAN and then HSE06, 3 runs (127 atoms): 2,146 to 2,986 s each on 16 vCPUs (AMD EPYC, Intel Xeon)."]}